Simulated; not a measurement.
{"formula": "Bi2MgSnO6", "space_group": "P2_1/c", "property": "refractive index and optical absorption", "method": {"name": "r²SCAN by independent particles, moved to HSE06's gap, without excitons, local fields, phonons or spin–orbit coupling", "program": "dft", "known_error": "In our tests on 54 crystals with direct gaps over 1.2 eV, it missed the refractive index measured below the gap by 3% on average, while Abbe numbers were about a quarter too high, and absorption near the edge was often only half the measured."}, "notes": ["If p, d or f levels of Bi form a band edge, spin–orbit coupling mixes them, which can brighten a weak or forbidden transition, though not one that parity forbids, and can shrink the spread between polarisations.", "The onsets share the error of HSE06's gap. In our tests on 56 compounds of Tl, Pb or Bi, HSE06 without spin–orbit coupling missed the measured gap by 0.5 eV on average, and was usually too wide.", "Coordinates of k are in the reciprocal axes of the conventional cell.", "The remaining notes are on the crystal's structure and ground state.", "With spin–orbit coupling a gap in r²SCAN is usually too narrow, so it needn't be nearer the real one than the gap without."], "caution": "Some of these results are doubtful; see the notes after them.", "structure": {"cell": {"a": 5.509, "b": 5.831, "c": 9.649, "beta": 124.54}, "sites": [["Bi", "4e", 0.2411, 0.0447, 0.7501], ["Mg", "2a", 0, 0, 0], ["Sn", "2d", 0.5, 0, 0.5], ["O", "4e", 0.1373, 0.1877, 0.4504], ["O", "4e", 0.2681, 0.6962, 0.4483], ["O", "4e", 0.3621, 0.0341, 0.2512]], "relaxed_in": "r²SCAN", "starting_structure": "a calculated one from the Alexandria database"}, "values": {"refractive_index_at_long_wavelengths": 2.31, "electronic_permittivity": 5.34, "refractive_index_at_589_nm": 2.4, "refractive_index_at_589_nm_by_polarisation": {"along b": 2.37, "nearly perpendicular to the ab plane": 2.41, "at 8° from a": 2.42}, "birefringence_at_long_wavelengths": 0.049, "birefringence_at_589_nm": 0.054, "abbe_number": 20, "onset_of_direct_absorption_at_1_per_μm_eV": 4.19, "onset_above_band_gap_eV": 0.16, "onset_of_direct_absorption_at_10_per_μm_eV": 4.41, "direct_absorption_at_589_nm_per_μm": 0, "efficiency_of_an_ideal_solar_cell_0.5_μm_thick_by_direct_absorption_percent": 0.0}, "ground_state": {"method": "r²SCAN", "program": "dft", "energy_above_hull_meV_per_atom": 41, "magnetic_order": "none"}, "notes_on_the_results": {"notes": ["Every transition is moved up by 0.65 eV, which makes the least direct gap 4.17 eV, as in HSE06. The band gap in HSE06 is 4.04 eV, and without phonons nothing is absorbed between the two.", "The transition across r²SCAN's least direct gap, at a point near k = (0.3, 0.01, 0.02), is weak: its Kane energy 2|p|²/m is 0.80 eV, as a mean over polarisations. The first transition at that point whose mean Kane energy is 1 eV or more lies 0.34 eV higher.", "Some polarisation reaches 1 per μm at 4.17 eV, and at 4.36 eV all of them do, a spread of 0.19 eV. The first polarisation lies at 18° from c and the last at 14° from a, 88° apart.", "Up to 11 eV, the mean ε₂, smoothed by 0.1 eV, has peaks of 5.9 at 5.2 eV and 9.3 at 6.2 eV.", "Spin–orbit coupling, which is left out, narrows the least direct gap by 0.54 eV, and may move the onsets by as much.", "The remaining notes are on the crystal's structure and ground state.", "Without spin–orbit coupling, a wide gap in r²SCAN of an oxide of Bi is typically within about 10% of the measured edge of absorption."]}, "run_times": {"this_property": ["HSE06 single point with band energies (20 atoms, 24 k-points, bands at 7 k-points): 20 s on 16 vCPUs (AMD EPYC).", "r²SCAN single point with independent-particle optics (20 atoms, 72 k-points, 36-point k-mesh for the optics, 147 bands, k·p interpolation between the k-points): 56 s on 4 vCPUs (AMD EPYC).", "r²SCAN single point with independent-particle optics (20 atoms, 72 k-points, 1 k-point for the optics, 34 empty bands): 24 s on 4 vCPUs (AMD EPYC).", "Together these used 11 vCPU-minutes."]}}